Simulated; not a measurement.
{"material": "amorphous Hf₀.₉La₀.₁O₁.₉₅ on GaAs", "family": "amorphous insulators on silicon, germanium and other cubic channels", "design": {"channel": "GaAs", "host": "Hf", "guest": "La", "share": 0.1, "nitrogen": 0}, "what": "one periodic stack of amorphous Hf₀.₉La₀.₁O₁.₉₅ and GaAs(001), with two interfaces", "formula": "Ga48Hf38La4As40O94", "method": "A stack is periodic, with two abrupt interfaces on GaAs(001), and has no native oxide, interlayer, hydrogen or fixed charge. Both of the channel's faces end in Ga. The insulator has just enough extra anions to take the electrons of the faces' cut bonds. The insulator was melted and quenched between the faces by the learned potential PET-MAD, with every mass set to 25 u, under restraints that keep the channel whole, its back bonds free of anions, the anions apart and the film unpolarised. Then r²SCAN relaxed it for up to about eight steps at one k-point, with the channel's inner planes held, and lined up the two sides by the potentials at their atoms. The insulator's edges are medians over 6 cells of the glass alone, which PET-MAD quenched and r²SCAN relaxed. They are from PBE0 with 1/ε∞ of exact exchange, in one snapshot of PET-MAD's zero-point and 300 K vibrations. The channel's edges are HSE06's at r²SCAN's lattice, with the valence edge raised as spin–orbit coupling raises r²SCAN's. The code is our DFT code, but for the channel's lattice and spin–orbit shift and the glass's ε∞, which are VASP's.", "check_against_measurements": {"summary": "This method failed its check, against internal photoemission from one group on 12 channels and photoemission from seven groups on silicon. Between channels, a change in the insulator's conduction edge over the channel's valence edge was 0.68 eV off (root mean square), where 0.5 was allowed and predicting no change gives 0.70. A change of insulator was 0.69 eV off for electrons, against 0.64, and 0.87 for holes, against 0.92. Without silica, both were about twice as far off as predicting no change. Against internal photoemission, the conduction edges of insulators other than silica lay 0.5 eV too low on silicon, on average, and 0.5 eV too high on germanium. Barriers for holes were 0.7 eV too high on average, and Al₂O₃'s and HfO₂'s on silicon 0.9 to 2.3 eV too high. Nine of the alloy channels weren't compared, SiGe among them. The channel's gap, which the barrier for electrons subtracts, is unchecked, as are the density, the permittivity and the bonds.", "properties": {}}, "caveats": ["The potential feels no long-range field, and it sets where the ions near the interface end up, and so the interface's dipole. Melting eight pairs again in r²SCAN moved their mean barriers by up to 0.7 eV, and the standard errors leave that out.", "A stack has a gap if r²SCAN gives it over 0.3 eV at its one k-point. The others are averaged in, and the mean is unsound if they are the majority.", "By our own rule, a cell is partly crystallised if its cations' strongest Bragg peak is over half a perfect crystal's. Glassy ones have 0.15 to 0.4 of it, and some lie between.", "The hybrid's gaps of these glasses can miss those of real films by about 2 eV either way. Silica's is 9.9 eV against a measured 8.9 (Afanas'ev and Stesmans, 2000)."], "this_stack": {"electron_barrier_ev": 1.977, "hole_barrier_ev": 2.869, "r2scan_gap_at_one_k_point_ev": 1.577}, "mean_of_all_stacks": {"electron_barrier_ev": 1.984, "hole_barrier_ev": 2.861, "percent_with_a_gap": 100.0}, "partly_crystallised": false, "strongest_bragg_peak_of_the_cations": 0.202, "mean_atom_of_the_channel_faces": {"bonds_to_insulator_anions": 2.062, "bonds_to_insulator_cations": 0.0, "bonds_along_the_face": 0.0, "share_with_under_four_bonds": 0.0}, "largest_force_left_ev_angstrom": 0.046, "quench_ps": 13.8, "structure_from_learned_potential": {"lattice_angstrom": [[11.336, 0.0, 0.0], [0.0, 11.336, 0.0], [0.0, 0.0, 31.997]], "sites_fractional": [["Ga", 0.9895, 0.9574, 0.4366], ["Ga", 0.2559, 0.2623, 0.4404], ["Ga", 0.987, 0.5234, 0.4329], ["Ga", 0.2679, 0.7688, 0.4424], ["Ga", 0.4725, 0.9957, 0.4401], ["Ga", 0.8274, 0.2756, 0.4455], ["Ga", 0.4887, 0.4549, 0.4544], ["Ga", 0.7481, 0.7795, 0.4568], ["As", 0.1226, 0.3834, 0.3996], ["As", 0.3629, 0.1257, 0.3944], ["As", 0.1309, 0.8603, 0.3932], ["As", 0.3818, 0.6111, 0.4071], ["As", 0.6352, 0.3635, 0.4055], ["As", 0.8802, 0.1125, 0.3979], ["As", 0.6218, 0.8766, 0.4034], ["As", 0.8558, 0.6458, 0.3948], ["Ga", 0.0021, 0.2489, 0.3542], ["Ga", 0.2472, 0.998, 0.3516], ["Ga", 0.9947, 0.7438, 0.3513], ["Ga", 0.2542, 0.5039, 0.3557], ["Ga", 0.5045, 0.2512, 0.3564], ["Ga", 0.7447, 0.9967, 0.3546], ["Ga", 0.5006, 0.7433, 0.358], ["Ga", 0.7459, 0.4976, 0.3563], ["As", 0.125, 0.125, 0.31], ["As", 0.375, 0.375, 0.31], ["As", 0.125, 0.625, 0.31], ["As", 0.375, 0.875, 0.31], ["As", 0.625, 0.125, 0.31], ["As", 0.875, 0.375, 0.31], ["As", 0.625, 0.625, 0.31], ["As", 0.875, 0.875, 0.31], ["Ga", 0.0, 0.0, 0.2657], ["Ga", 0.25, 0.25, 0.2657], ["Ga", 0.0, 0.5, 0.2657], ["Ga", 0.25, 0.75, 0.2657], ["Ga", 0.5, 0.0, 0.2657], ["Ga", 0.75, 0.25, 0.2657], ["Ga", 0.5, 0.5, 0.2657], ["Ga", 0.75, 0.75, 0.2657], ["As", 0.125, 0.375, 0.2214], ["As", 0.375, 0.125, 0.2214], ["As", 0.125, 0.875, 0.2214], ["As", 0.375, 0.625, 0.2214], ["As", 0.625, 0.375, 0.2214], ["As", 0.875, 0.125, 0.2214], ["As", 0.625, 0.875, 0.2214], ["As", 0.875, 0.625, 0.2214], ["Ga", 0.0, 0.25, 0.1771], ["Ga", 0.25, 0.0, 0.1771], ["Ga", 0.0, 0.75, 0.1771], ["Ga", 0.25, 0.5, 0.1771], ["Ga", 0.5, 0.25, 0.1771], ["Ga", 0.75, 0.0, 0.1771], ["Ga", 0.5, 0.75, 0.1771], ["Ga", 0.75, 0.5, 0.1771], ["As", 0.125, 0.125, 0.1329], ["As", 0.375, 0.375, 0.1329], ["As", 0.125, 0.625, 0.1329], ["As", 0.375, 0.875, 0.1329], ["As", 0.625, 0.125, 0.1329], ["As", 0.875, 0.375, 0.1329], ["As", 0.625, 0.625, 0.1329], ["As", 0.875, 0.875, 0.1329], ["Ga", 0.0048, 0.9983, 0.0874], ["Ga", 0.2448, 0.2519, 0.0876], ["Ga", 0.9988, 0.5028, 0.0881], ["Ga", 0.2467, 0.7496, 0.0875], ["Ga", 0.5024, 0.0033, 0.0886], ["Ga", 0.7479, 0.2522, 0.0881], ["Ga", 0.4987, 0.4997, 0.0895], ["Ga", 0.7468, 0.7574, 0.0895], ["As", 0.1215, 0.3812, 0.0425], ["As", 0.3755, 0.1247, 0.0446], ["As", 0.1305, 0.8759, 0.0393], ["As", 0.3734, 0.6214, 0.0456], ["As", 0.621, 0.3784, 0.0428], ["As", 0.8754, 0.1261, 0.0453], ["As", 0.6329, 0.8885, 0.0435], ["As", 0.8703, 0.6341, 0.0456], ["Ga", 0.0124, 0.2335, 0.0021], ["Ga", 0.2912, 0.9757, 0.998], ["Ga", 0.9696, 0.7773, 0.0007], ["Ga", 0.2642, 0.4883, 0.9985], ["Ga", 0.4712, 0.273, 0.0016], ["Ga", 0.769, 0.0024, 0.996], ["Ga", 0.5047, 0.7517, 0.0079], ["Ga", 0.7186, 0.5377, 0.0047], ["O", 0.7742, 0.391, 0.801], ["O", 0.4099, 0.3285, 0.5544], ["O", 0.0196, 0.009, 0.9146], ["O", 0.2922, 0.0212, 0.9405], ["Hf", 0.253, 0.6238, 0.7416], ["Hf", 0.1555, 0.1237, 0.9281], ["Hf", 0.2873, 0.9423, 0.806], ["Hf", 0.8347, 0.5229, 0.5115], ["O", 0.0599, 0.5125, 0.8753], ["O", 0.8782, 0.5966, 0.6388], ["O", 0.0317, 0.7573, 0.6524], ["Hf", 0.1197, 0.2181, 0.8215], ["O", 0.9988, 0.2024, 0.7762], ["O", 0.4171, 0.6869, 0.723], ["O", 0.688, 0.4608, 0.6813], ["O", 0.9037, 0.8335, 0.4653], ["Hf", 0.6939, 0.6027, 0.6375], ["Hf", 0.39, 0.8561, 0.7048], ["O", 0.4716, 0.7695, 0.5434], ["O", 0.7565, 0.2406, 0.8799], ["O", 0.749, 0.5293, 0.8715], ["O", 0.6578, 0.6228, 0.7505], ["O", 0.8209, 0.6926, 0.8006], ["O", 0.0005, 0.5943, 0.486], ["O", 0.998, 0.7586, 0.8651], ["Hf", 0.6318, 0.714, 0.543], ["O", 0.2207, 0.8071, 0.9231], ["O", 0.5159, 0.2626, 0.8711], ["O", 0.34, 0.5676, 0.7958], ["O", 0.4845, 0.7196, 0.9065], ["Hf", 0.1329, 0.6646, 0.914], ["O", 0.8982, 0.0701, 0.5484], ["O", 0.8398, 0.2264, 0.7087], ["O", 0.8555, 0.2181, 0.6236], ["O", 0.8162, 0.9753, 0.8775], ["O", 0.3868, 0.9634, 0.7537], ["O", 0.5309, 0.5011, 0.5065], ["O", 0.0878, 0.0127, 0.6407], ["O", 0.616, 0.0853, 0.8409], ["O", 0.8917, 0.6597, 0.5506], ["O", 0.0676, 0.9701, 0.4879], ["O", 0.2029, 0.3591, 0.7985], ["Hf", 0.6024, 0.1291, 0.9066], ["O", 0.1988, 0.761, 0.4978], ["O", 0.5061, 0.2391, 0.7806], ["O", 0.5297, 0.6173, 0.6564], ["O", 0.7569, 0.1657, 0.7791], ["Hf", 0.7032, 0.561, 0.8119], ["O", 0.5363, 0.9714, 0.9105], ["O", 0.5212, 0.0884, 0.4838], ["O", 0.3731, 0.1256, 0.6257], ["O", 0.2515, 0.8618, 0.5831], ["O", 0.5734, 0.1939, 0.5512], ["Hf", 0.0192, 0.767, 0.5095], ["O", 0.7629, 0.5041, 0.9508], ["O", 0.0067, 0.2172, 0.8674], ["O", 0.1493, 0.5608, 0.6985], ["Hf", 0.7375, 0.2921, 0.6612], ["O", 0.6129, 0.3282, 0.6149], ["O", 0.5521, 0.4475, 0.8138], ["O", 0.7696, 0.9676, 0.7096], ["O", 0.746, 0.7601, 0.9035], ["O", 0.1953, 0.5511, 0.9531], ["Hf", 0.4332, 0.5957, 0.859], ["O", 0.1124, 0.6232, 0.7872], ["O", 0.2398, 0.0994, 0.823], ["O", 0.2763, 0.9228, 0.6644], ["Hf", 0.3314, 0.8627, 0.5298], ["Hf", 0.1075, 0.8867, 0.686], ["Hf", 0.3999, 0.3406, 0.9097], ["O", 0.0338, 0.0025, 0.7227], ["Hf", 0.647, 0.2559, 0.8236], ["O", 0.5037, 0.221, 0.9478], ["O", 0.6307, 0.0119, 0.6024], ["O", 0.218, 0.7922, 0.7269], ["Hf", 0.2425, 0.0228, 0.6061], ["O", 0.0118, 0.8443, 0.5639], ["O", 0.8803, 0.9066, 0.7832], ["Hf", 0.5808, 0.3931, 0.5541], ["La", 0.6336, 0.8791, 0.8486], ["O", 0.4083, 0.4444, 0.7321], ["O", 0.1104, 0.1257, 0.5747], ["O", 0.5073, 0.4963, 0.9048], ["O", 0.7283, 0.7488, 0.6813], ["O", 0.6335, 0.8794, 0.7727], ["O", 0.1336, 0.8725, 0.803], ["O", 0.9483, 0.7364, 0.7325], ["Hf", 0.9956, 0.7675, 0.8014], ["Hf", 0.9014, 0.8439, 0.9093], ["O", 0.9595, 0.2457, 0.9465], ["O", 0.1431, 0.1445, 0.9876], ["Hf", 0.7594, 0.7843, 0.7462], ["Hf", 0.3981, 0.1951, 0.5167], ["Hf", 0.9503, 0.0809, 0.6069], ["O", 0.9322, 0.2123, 0.4836], ["O", 0.7477, 0.3826, 0.5306], ["Hf", 0.8869, 0.0507, 0.7483], ["O", 0.5811, 0.6706, 0.8366], ["Hf", 0.053, 0.1253, 0.5143], ["Hf", 0.9118, 0.7632, 0.6049], ["O", 0.2606, 0.6437, 0.8668], ["O", 0.6904, 0.8535, 0.509], ["La", 0.8918, 0.4173, 0.903], ["O", 0.7128, 0.7675, 0.6007], ["O", 0.3878, 0.8797, 0.8496], ["O", 0.8611, 0.9321, 0.6263], ["O", 0.3679, 0.8864, 0.4645], ["Hf", 0.1834, 0.5177, 0.8321], ["O", 0.3683, 0.38, 0.9743], ["O", 0.2458, 0.2518, 0.8995], ["O", 0.6105, 0.6494, 0.9803], ["Hf", 0.384, 0.8661, 0.9157], ["Hf", 0.5379, 0.5513, 0.7124], ["Hf", 0.6484, 0.616, 0.9174], ["O", 0.4048, 0.8569, 0.9809], ["Hf", 0.8817, 0.1232, 0.9037], ["Hf", 0.9814, 0.6041, 0.6931], ["O", 0.2143, 0.1929, 0.4915], ["Hf", 0.8789, 0.324, 0.7571], ["O", 0.619, 0.167, 0.6727], ["O", 0.3422, 0.4291, 0.8551], ["O", 0.6497, 0.5571, 0.5777], ["Hf", 0.4033, 0.3818, 0.7909], ["La", 0.5823, 0.0663, 0.7435], ["O", 0.3395, 0.04, 0.5445], ["O", 0.7192, 0.6392, 0.4895], ["Hf", 0.5364, 0.1601, 0.6145], ["O", 0.8695, 0.8891, 0.9738], ["O", 0.3933, 0.3208, 0.4656], ["O", 0.5378, 0.9264, 0.6827], ["O", 0.867, 0.4299, 0.4573], ["O", 0.7428, 0.0952, 0.948], ["O", 0.9251, 0.4647, 0.7261], ["Hf", 0.6945, 0.9079, 0.6518], ["O", 0.988, 0.7147, 0.9473], ["La", 0.6995, 0.0506, 0.5291]]}, "structure_after_r2scan": {"lattice_angstrom": [[11.336, 0.0, 0.0], [0.0, 11.336, 0.0], [0.0, 0.0, 31.997]], "sites_fractional": [["Ga", 0.9909, 0.9589, 0.4378], ["Ga", 0.2669, 0.2638, 0.4411], ["Ga", 0.9985, 0.5263, 0.4306], ["Ga", 0.2709, 0.7724, 0.4426], ["Ga", 0.4813, 0.9932, 0.4395], ["Ga", 0.8406, 0.2783, 0.4498], ["Ga", 0.4945, 0.4608, 0.4522], ["Ga", 0.7564, 0.7713, 0.455], ["As", 0.1302, 0.3815, 0.3996], ["As", 0.3699, 0.126, 0.3949], ["As", 0.132, 0.8631, 0.3938], ["As", 0.3823, 0.6143, 0.4066], ["As", 0.6433, 0.3654, 0.4062], ["As", 0.8792, 0.1138, 0.4006], ["As", 0.6267, 0.8739, 0.4025], ["As", 0.8612, 0.646, 0.394], ["Ga", 0.0027, 0.2487, 0.3552], ["Ga", 0.2496, 0.0007, 0.3522], ["Ga", 0.9981, 0.7474, 0.351], ["Ga", 0.256, 0.5045, 0.3551], ["Ga", 0.5087, 0.2547, 0.3569], ["Ga", 0.7458, 0.9975, 0.3547], ["Ga", 0.5012, 0.7453, 0.3573], ["Ga", 0.7471, 0.4986, 0.3561], ["As", 0.125, 0.125, 0.31], ["As", 0.375, 0.375, 0.31], ["As", 0.125, 0.625, 0.31], ["As", 0.375, 0.875, 0.31], ["As", 0.625, 0.125, 0.31], ["As", 0.875, 0.375, 0.31], ["As", 0.625, 0.625, 0.31], ["As", 0.875, 0.875, 0.31], ["Ga", 0.0, 0.0, 0.2657], ["Ga", 0.25, 0.25, 0.2657], ["Ga", 0.0, 0.5, 0.2657], ["Ga", 0.25, 0.75, 0.2657], ["Ga", 0.5, 0.0, 0.2657], ["Ga", 0.75, 0.25, 0.2657], ["Ga", 0.5, 0.5, 0.2657], ["Ga", 0.75, 0.75, 0.2657], ["As", 0.125, 0.375, 0.2214], ["As", 0.375, 0.125, 0.2214], ["As", 0.125, 0.875, 0.2214], ["As", 0.375, 0.625, 0.2214], ["As", 0.625, 0.375, 0.2214], ["As", 0.875, 0.125, 0.2214], ["As", 0.625, 0.875, 0.2214], ["As", 0.875, 0.625, 0.2214], ["Ga", 0.0, 0.25, 0.1771], ["Ga", 0.25, 0.0, 0.1771], ["Ga", 0.0, 0.75, 0.1771], ["Ga", 0.25, 0.5, 0.1771], ["Ga", 0.5, 0.25, 0.1771], ["Ga", 0.75, 0.0, 0.1771], ["Ga", 0.5, 0.75, 0.1771], ["Ga", 0.75, 0.5, 0.1771], ["As", 0.125, 0.125, 0.1329], ["As", 0.375, 0.375, 0.1329], ["As", 0.125, 0.625, 0.1329], ["As", 0.375, 0.875, 0.1329], ["As", 0.625, 0.125, 0.1329], ["As", 0.875, 0.375, 0.1329], ["As", 0.625, 0.625, 0.1329], ["As", 0.875, 0.875, 0.1329], ["Ga", 0.0038, 0.9991, 0.087], ["Ga", 0.2438, 0.2512, 0.0872], ["Ga", 0.9982, 0.5019, 0.0889], ["Ga", 0.2451, 0.7505, 0.087], ["Ga", 0.4989, 0.0052, 0.0885], ["Ga", 0.7472, 0.2521, 0.0876], ["Ga", 0.4959, 0.501, 0.0888], ["Ga", 0.7454, 0.7576, 0.0897], ["As", 0.1186, 0.3803, 0.0429], ["As", 0.3692, 0.1213, 0.0432], ["As", 0.1276, 0.8759, 0.0386], ["As", 0.3675, 0.6201, 0.0441], ["As", 0.6149, 0.3748, 0.0425], ["As", 0.874, 0.1253, 0.0442], ["As", 0.6273, 0.8868, 0.0444], ["As", 0.8668, 0.6285, 0.0472], ["Ga", 0.0126, 0.2332, 0.001], ["Ga", 0.2863, 0.9731, 0.9945], ["Ga", 0.967, 0.7691, 0.003], ["Ga", 0.2571, 0.4847, 0.9968], ["Ga", 0.4631, 0.2706, 0.0005], ["Ga", 0.7642, 0.9962, 0.9971], ["Ga", 0.4976, 0.7538, 0.0073], ["Ga", 0.7118, 0.5369, 0.0064], ["O", 0.778, 0.3935, 0.8035], ["O", 0.4342, 0.3334, 0.5503], ["O", 0.006, 0.9963, 0.9258], ["O", 0.2801, 0.016, 0.9369], ["Hf", 0.2553, 0.6428, 0.7449], ["Hf", 0.1421, 0.1199, 0.9259], ["Hf", 0.2816, 0.9319, 0.798], ["Hf", 0.861, 0.5232, 0.5116], ["O", 0.0555, 0.4978, 0.8717], ["O", 0.891, 0.5963, 0.6416], ["O", 0.039, 0.7666, 0.6577], ["Hf", 0.1453, 0.2136, 0.8271], ["O", 0.0059, 0.2078, 0.7838], ["O", 0.4194, 0.6878, 0.7218], ["O", 0.6973, 0.4651, 0.6808], ["O", 0.9024, 0.8418, 0.4689], ["Hf", 0.7067, 0.6113, 0.6365], ["Hf", 0.4081, 0.8586, 0.703], ["O", 0.462, 0.7614, 0.5441], ["O", 0.7632, 0.2402, 0.881], ["O", 0.7428, 0.5298, 0.8736], ["O", 0.6635, 0.6234, 0.752], ["O", 0.8144, 0.7016, 0.8063], ["O", 0.0135, 0.6026, 0.4824], ["O", 0.9951, 0.7501, 0.8696], ["Hf", 0.6031, 0.6728, 0.5298], ["O", 0.2189, 0.7948, 0.926], ["O", 0.5198, 0.2627, 0.8717], ["O", 0.3428, 0.5657, 0.7942], ["O", 0.4788, 0.7181, 0.9056], ["Hf", 0.1264, 0.6595, 0.9129], ["O", 0.9047, 0.0764, 0.5475], ["O", 0.8521, 0.2328, 0.7115], ["O", 0.8728, 0.2223, 0.6254], ["O", 0.8206, 0.9647, 0.8771], ["O", 0.405, 0.9658, 0.751], ["O", 0.5367, 0.5234, 0.5046], ["O", 0.1032, 0.0252, 0.6427], ["O", 0.6234, 0.0858, 0.8426], ["O", 0.9257, 0.6527, 0.5523], ["O", 0.077, 0.9705, 0.4877], ["O", 0.2121, 0.3561, 0.7973], ["Hf", 0.5987, 0.1248, 0.9067], ["O", 0.2045, 0.7633, 0.4983], ["O", 0.5149, 0.238, 0.7815], ["O", 0.544, 0.628, 0.6557], ["O", 0.7633, 0.1684, 0.7806], ["Hf", 0.7021, 0.5622, 0.8133], ["O", 0.5262, 0.9701, 0.9078], ["O", 0.5345, 0.0843, 0.4833], ["O", 0.3929, 0.1252, 0.6256], ["O", 0.25, 0.8701, 0.5824], ["O", 0.5904, 0.1856, 0.5517], ["Hf", 0.0265, 0.7715, 0.5103], ["O", 0.7569, 0.5034, 0.9527], ["O", 0.0259, 0.1687, 0.8706], ["O", 0.1574, 0.5782, 0.7015], ["Hf", 0.7556, 0.2963, 0.6633], ["O", 0.6338, 0.3273, 0.6136], ["O", 0.5522, 0.4477, 0.8155], ["O", 0.7831, 0.9702, 0.7124], ["O", 0.738, 0.7591, 0.9064], ["O", 0.1807, 0.539, 0.9518], ["Hf", 0.4312, 0.5918, 0.8582], ["O", 0.1167, 0.6332, 0.79], ["O", 0.2549, 0.0977, 0.8098], ["O", 0.2891, 0.9206, 0.6639], ["Hf", 0.3333, 0.8659, 0.5296], ["Hf", 0.1205, 0.8998, 0.6867], ["Hf", 0.3977, 0.3375, 0.9076], ["O", 0.045, 0.0068, 0.7258], ["Hf", 0.6519, 0.257, 0.8245], ["O", 0.4971, 0.2162, 0.9473], ["O", 0.6478, 0.007, 0.6039], ["O", 0.2306, 0.8178, 0.7363], ["Hf", 0.2557, 0.0287, 0.6062], ["O", 0.0141, 0.8549, 0.564], ["O", 0.8833, 0.9095, 0.786], ["Hf", 0.6023, 0.3861, 0.5555], ["La", 0.6365, 0.8761, 0.8486], ["O", 0.4343, 0.4365, 0.7309], ["O", 0.1226, 0.1283, 0.5747], ["O", 0.5008, 0.4936, 0.9058], ["O", 0.7388, 0.7489, 0.6851], ["O", 0.637, 0.8817, 0.7737], ["O", 0.1206, 0.8839, 0.8095], ["O", 0.9475, 0.7314, 0.7384], ["Hf", 0.9934, 0.7688, 0.8058], ["Hf", 0.8961, 0.8371, 0.9138], ["O", 0.9575, 0.2434, 0.9452], ["O", 0.1473, 0.1549, 0.9849], ["Hf", 0.7651, 0.7872, 0.7487], ["Hf", 0.4159, 0.1926, 0.5152], ["Hf", 0.9624, 0.0847, 0.606], ["O", 0.9611, 0.2241, 0.4831], ["O", 0.7585, 0.3849, 0.5263], ["Hf", 0.8983, 0.0536, 0.7526], ["O", 0.5772, 0.6705, 0.8362], ["Hf", 0.0677, 0.1258, 0.5143], ["Hf", 0.9284, 0.7634, 0.6065], ["O", 0.2576, 0.636, 0.867], ["O", 0.6706, 0.8285, 0.5047], ["La", 0.8842, 0.4165, 0.9055], ["O", 0.7438, 0.7701, 0.6058], ["O", 0.3718, 0.8759, 0.8459], ["O", 0.8809, 0.9395, 0.6295], ["O", 0.3736, 0.8879, 0.4643], ["Hf", 0.1831, 0.512, 0.8307], ["O", 0.3599, 0.3753, 0.9724], ["O", 0.2418, 0.2385, 0.8894], ["O", 0.6043, 0.6481, 0.9819], ["Hf", 0.3755, 0.8634, 0.9118], ["Hf", 0.5491, 0.5555, 0.7112], ["Hf", 0.6413, 0.615, 0.919], ["O", 0.4035, 0.8598, 0.9784], ["Hf", 0.8792, 0.113, 0.9033], ["Hf", 0.9861, 0.6073, 0.6969], ["O", 0.2313, 0.1916, 0.4922], ["Hf", 0.8896, 0.325, 0.7614], ["O", 0.6362, 0.1716, 0.6733], ["O", 0.3423, 0.4269, 0.8545], ["O", 0.6545, 0.5599, 0.5767], ["Hf", 0.409, 0.3796, 0.7884], ["La", 0.592, 0.0689, 0.7434], ["O", 0.3536, 0.0427, 0.5451], ["O", 0.7444, 0.6278, 0.4873], ["Hf", 0.5573, 0.1556, 0.6152], ["O", 0.8566, 0.8728, 0.9781], ["O", 0.4056, 0.3254, 0.4651], ["O", 0.5542, 0.928, 0.6818], ["O", 0.8845, 0.4321, 0.4568], ["O", 0.738, 0.0844, 0.9478], ["O", 0.9389, 0.467, 0.7309], ["Hf", 0.7167, 0.9062, 0.6539], ["O", 0.9856, 0.7061, 0.9499], ["La", 0.7041, 0.0207, 0.531]]}, "definitions": "The barrier for holes is the channel's valence edge less the insulator's, and that for electrons is the insulator's conduction edge less the channel's. By our own rule, the glass's valence edge passes over one filled level for every 20 anions, which in oxides usually puts it 0.2 to 0.7 eV under the highest, and with nitrogen can put it further. Its conduction edge passes over up to as many empty levels that are spread over fewer than ten atoms.", "run_times": ["r²SCAN and HSE06 on the channel's crystal in our DFT code (8 atoms): 46 s on 16 vCPUs (Intel Xeon).", "melt, quench and vibrations of the glass with PET-MAD, 6 runs (106 atoms): 1,339 to 1,938 s each on 4 vCPUs (AMD EPYC).", "r²SCAN relaxation of the glass in our DFT code, 6 runs (106 atoms): 173 to 441 s each on 16 vCPUs (AMD EPYC, Intel Xeon).", "levels of the glass in our DFT code, once with HSE06 and twice with dielectric-dependent PBE0, 6 runs (106 atoms): 516 to 2,639 s each on 16 vCPUs (AMD EPYC, Intel Xeon).", "melt and quench of the insulator on the channel with PET-MAD, 10 runs (224 atoms): 978 to 1,154 s each on 16 vCPUs (AMD EPYC, Intel Xeon).", "r²SCAN relaxation of the stack in our DFT code, 10 runs (224 atoms): 276 to 639 s each on 16 vCPUs (AMD EPYC, Intel Xeon)."]}